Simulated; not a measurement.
{"formula": "Eu2O2(SO4)", "space_group": "C2/c", "property": "sound speeds, the Debye temperature, and rough estimates of the thermal conductivity", "method": {"name": "Christoffel's equation for sound, starting from the crystal as relaxed in r²SCAN+rVV10", "program": "dft", "run_in": "r²SCAN+rVV10", "by_quantity": ["Debye temperature, longitudinal speed of sound, transverse speed of sound: r²SCAN+rVV10, from the elastic constants"], "in_general": "The elastic constants, from strained cells in the ground state's own method, give the speeds and the Debye temperature. Cahill's model gives the conductivity of a glass, and Slack's formula a rough one for the crystal, with no scattering calculated and the anharmonicity guessed from Poisson's ratio. In our test on 51 measured crystals, with r²SCAN's elastic constants, Slack's was typically off by a factor of 2.6, either way. The ground state's own program gives the stresses. Our own scripts fit the elastic constants to them, and apply the published formulas.", "caveats": ["The ground state's runs didn't search the filling of the open d or f shell, so a state of lower energy, perhaps with a gap, may have been missed."]}, "caution": "Some of these results are doubtful; see the notes after them.", "structure": {"cell": {"a": 13.777, "b": 4.165, "c": 8.07, "beta": 107.4}, "sites": [["Eu", "8f", 0.168, 0.0105, 0.0835], ["S", "4e", 0, 0.4488, 0.25], ["O", "8f", 0.001, 0.238, 0.3991], ["O", "8f", 0.0925, 0.3523, 0.7954], ["O", "8f", 0.2457, 0.4809, 0.6227]], "relaxed_in": "r²SCAN+rVV10", "starting_structure": "a measured one from the Crystallography Open Database"}, "values": {"longitudinal_sound_speed_of_a_polycrystal_in_km/s": 5.44, "shear_sound_speed_of_a_polycrystal_in_km/s": 2.79, "Debye_mean_of_the_sound_speeds_in_km/s": 3.11, "highest_sound_speed_in_any_direction_in_km/s": 5.76, "lowest_sound_speed_in_any_direction_in_km/s": 2.35, "acoustic_impedance_of_a_polycrystal_in_MRayl": 35.3, "Debye_temperature_from_the_elastic_constants_in_K": 401, "least_lattice_thermal_conductivity_at_300_K_by_Cahill's_model_in_W/(m_K)": 1.01, "lattice_thermal_conductivity_at_300_K_by_Slack's_formula_in_W/(m_K)": null}, "notes_on_the_results": {"notes": ["Sound, from the elastic constants by the DFT code's r²SCAN+rVV10: in a polycrystal 5.44 km/s lengthwise and 2.79 in shear, from a bulk modulus of 125 GPa, a shear modulus of 50.5 GPa and a density of 6.49 g/cm³. Its acoustic impedance is 35.3 MRayl.", "The three waves' speeds in km/s are 5.22, 2.71 and 2.54 along a; 5.56, 3.36 and 2.53 along b; 5.43, 3.33 and 3.00 along c. Over all directions they range from 2.35 to 5.76.", "Debye temperature: 401 K, from a mean speed of 3.11 km/s, which is over the single crystal's directions and weights the slowest waves most.", "Cahill's model gives 1.01 W/(m K) at 300 K for the conductivity that its lattice would have as a glass, which is roughly the least that it could have.", "In r²SCAN+rVV10 it is a metal, whose electrons carry and scatter heat, so Slack's estimate is left out.", "A strain moves atoms by up to 0.07 Å, so a constant may depend on the strain's size."]}, "run_times": {"this_calculation": ["r²SCAN+rVV10 relaxation in a fixed cell for the elastic constants, 9 runs (18 atoms, 1,183 k-points, spin-polarised): from 26 min (4 steps) to 2.2 h (7 steps) on 16 vCPUs (Intel Xeon), summing to 11 h.", "r²SCAN+rVV10 single point for the elastic constants (18 atoms, 1,183 k-points, spin-polarised): 4.8 min on 16 vCPUs (Intel Xeon).", "Together these used 173 vCPU-hours."]}}